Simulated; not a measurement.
{"material": "Zr₂Cu on 3C-SiC(110)", "family": "contacts to silicon carbide", "design": {"semiconductor": "3C-SiC", "face": "(110)", "contact": "Zr2Cu"}, "name": "Zr₂Cu on 3C-SiC(110)", "semiconductor": "3C-SiC", "semiconductor_face": "(110)", "contact": "Zr2Cu", "contact_structure": "relaxed from COD 1524981", "contact_space_group": "I4/mmm", "spin": "none, so any magnetic order is left out", "terminating_element": null, "segregated_element": null, "method": "Periodic cells of alternating semiconductor and contact, each with two interfaces and its own orientation of the contact, which takes the strain. The learned potential PET-MAD chose each cell's endings and arrangement. Our DFT code then relaxed all but the semiconductor's middle in r²SCAN (PAW, 480 eV). A barrier joins r²SCAN's Fermi level to the bulk's HSE06 band edges through the electrostatic potential in that middle, with spin–orbit coupling in the valence edge. It and the interface energy are means of the cell's two interfaces. The interface energy is against the bulk semiconductor and the strained contact, whose strain energy is the learned potential's, at the chemical potentials given, which are in the middle of any range that is left free, and against the pure element for any added atoms. That with no reservoir has each cell at the potentials that favour it least, of those that the two crystals allow. A relaxation has settled once its forces are under 0.12 eV/Å and the next step promises under 0.03 eV, or once they are under 0.35 eV/Å and two steps have gained under 0.03 eV.", "check_against_measurements": {"summary": "This method failed its comparison with measurements on such contacts. Against 8 published barriers of cleanly laid or reacted contacts on bare 6H-SiC, it was 0.39 eV off (root mean square), and 0.18 eV too high on average. Seven more, on oxygen-covered 3C-SiC, were 0.71 eV too low. Over all 15, the difference between two contacts was 0.51 eV off, which is worse than the 0.41 eV of predicting none, and had the right sign in only 12 of 23 pairs that differ by 0.2 eV or more. Most compounds, and interface energies, are unchecked. The calculated gaps are 0.11 to 0.14 eV under the measured ones in Hara's thesis (Kyoto University). So these values are this method's, and aren't known to be a real contact's.", "properties": {}}, "notes": ["every interface is clean and at 0 K; the search lets the outer 3 to 4 Å of each crystal mix, which for a reactive metal can take up most or all of the contact, as that may be only 11 Å thick", "the search is short and can miss the lowest arrangement, and the barriers have no image lowering or band bending", "the k-mesh is shifted to leave out the zone's centre, so states at a band's very edge aren't sampled; a negative barrier means that the Fermi level lies in the band, and its size is rough", "VASP supplied the band edges' small steps from the k-mesh to the true extrema, and the spin–orbit shift"], "electron_barrier_eV": 0.53, "hole_barrier_eV": 1.69, "hse06_band_gap_eV": 2.22, "interface_energy_J_per_m2": 1.35, "interface_energy_with_no_reservoir_J_per_m2": 1.42, "values_are": "means over the cells", "cells_without_a_result": 0, "barrier_standard_error_eV": 0.19, "barrier_standard_error_is": "from the 0.27 eV by which such a contact's cells usually scatter", "chemical_potentials_against_the_elements_eV": {"Si": -0.36, "C": -0.36, "Zr": -0.1, "Cu": -0.2}, "cells": [{"contact_face": "(001)", "contact_strains_percent": [7.0, 0.9], "area_angstrom2": 67.0, "formula": "C69Cu18Si72Zr36", "electron_barrier_eV": 0.61, "hole_barrier_eV": 1.61, "interface_energy_J_per_m2": 1.41, "k_mesh": [4, 4, 1], "largest_force_eV_per_angstrom": 0.109, "relaxation_settled": true, "thickest_mixed_layer_angstrom": 0.0, "contact_atoms": 54, "contact_atoms_over_3.6_angstrom_from_the_semiconductors": 40, "structure_from_the_learned_potential": {"lattice_angstrom": [[-6.157, 4.354, 0.0], [-3.079, -8.707, 0.0], [-3.226, -2.924, 38.052]], "species": ["Zr", "Zr", "Zr", "Zr", "Zr", "Zr", "Cu", "Cu", "Cu", "Cu", "Cu", "Cu", "Zr", "Zr", "Zr", "Zr", "Zr", "Zr", "Si", "C", "C", "C", "Si", "C", "Si", "Si", "Si", "C", "Si", "Si", "Si", "C", "Si", "C", "Si", "C", "C", "Si", "C", "C", "C", "Si", "Si", "C", "Si", "C", "Si", "Si", "C", "C", "Si", "Si", "C", "C", "C", "Si", "C", "Si", "Si", "Si", "C", "Si", "C", "Si", "C", "Si", "C", "Si", "C", "Si", "C", "Si", "C", "Si", "C", "Si", "C", "Si", "C", "Si", "C", "Si", "C", "Si", "C", "Si", "C", "Si", "C", "Si", "C", "Si", "C", "Si", "C", "Si", "C", "Si", "C", "Si", "C", "Si", "C", "Si", "C", "Si", "C", "Si", "C", "Si", "C", "Si", "C", "Si", "C", "Si", "C", "Si", "C", "Si", "C", "Si", "C", "Si", "C", "Si", "C", "Si", "C", "Si", "C", "Si", "C", "Si", "C", "Si", "C", "Si", "C", "Si", "C", "C", "Si", "C", "C", "Si", "C", "Si", "Si", "C", "C", "Si", "Si", "Si", "Si", "Si", "C", "C", "Si", "Zr", "Zr", "Zr", "Zr", "Zr", "Zr", "Cu", "Cu", "Cu", "Cu", "Cu", "Cu", "Zr", "Zr", "Zr", "Zr", "Zr", "Zr", "Zr", "Zr", "Zr", "Zr", "Zr", "Zr", "Cu", "Cu", "Cu", "Cu", "Cu", "Cu", "Zr", "Zr", "Zr", "Zr", "Zr", "Zr"], "cartesian_positions_angstrom": [[-6.706, -0.604, -17.157], [-1.914, -2.093, -16.884], [-3.472, -6.506, -17.042], [-4.943, -3.472, -16.844], [-3.5, 0.766, -16.984], [-7.969, -4.902, -16.716], [-5.694, 1.338, -15.67], [-5.554, -5.866, -15.484], [-7.183, -2.469, -15.444], [-1.389, 0.158, -15.414], [-4.717, -1.095, -15.484], [-2.708, -4.548, -15.326], [-3.05, -6.917, -13.732], [-2.987, -1.985, -13.772], [-3.195, 1.126, -13.539], [-5.948, 3.039, -13.677], [-5.883, -4.021, -13.527], [-6.438, -0.249, -13.554], [-3.113, -4.395, -13.016], [-6.164, -5.451, -11.643], [-3.09, -1.025, -11.676], [-6.184, -1.022, -11.486], [-7.615, -2.202, -11.52], [-3.072, -5.538, -11.52], [-4.664, -2.099, -11.568], [-4.657, -6.551, -11.515], [-1.505, -2.108, -11.532], [-6.136, 3.338, -11.508], [-4.637, 2.21, -11.449], [-6.151, -4.38, -10.069], [-3.082, -0.01, -10.074], [-4.616, -3.272, -10.056], [-6.166, 0.016, -9.988], [-1.548, -3.256, -10.022], [-3.078, -4.362, -10.025], [-4.627, -7.637, -9.98], [-7.672, -3.287, -9.984], [-3.072, -8.688, -9.997], [-4.622, 1.076, -9.973], [-3.087, -1.087, -8.506], [-6.152, -5.44, -8.49], [-4.62, -2.18, -8.488], [-1.546, -2.167, -8.47], [-6.156, -1.085, -8.459], [-4.621, -6.532, -8.46], [-3.075, -5.444, -8.481], [-7.686, -2.177, -8.461], [-4.614, 2.184, -8.451], [-6.157, 3.267, -8.463], [-4.618, -3.265, -6.942], [-3.081, -0.002, -6.945], [-6.156, -4.352, -6.942], [-1.537, -3.261, -6.932], [-4.621, -7.619, -6.924], [-7.696, -3.266, -6.926], [-6.154, 0.001, -6.922], [-4.615, 1.091, -6.922], [-3.076, -4.351, -6.934], [-3.08, -8.707, -6.924], [-4.617, -2.177, -5.394], [-6.158, -5.437, -5.395], [-4.617, 2.18, -5.385], [-6.157, -1.089, -5.386], [-1.54, -2.175, -5.389], [-3.079, -5.442, -5.392], [-4.622, -6.528, -5.387], [-3.08, -1.087, -5.398], [-7.695, -2.177, -5.388], [-6.158, 3.266, -5.386], [-3.079, 0.0, -3.848], [-4.618, -3.265, -3.848], [-6.157, -4.354, -3.848], [-4.618, 1.088, -3.848], [0.0, 0.0, -3.848], [-1.539, -3.265, -3.848], [-3.079, -4.354, -3.848], [-1.539, 1.088, -3.848], [-6.157, 0.0, -3.848], [-7.696, -3.265, -3.848], [-4.618, -6.531, -2.309], [-3.079, -1.088, -2.309], [-4.618, -2.177, -2.309], [-6.157, -5.442, -2.309], [-7.696, -2.177, -2.309], [-6.157, 3.265, -2.309], [-1.539, -2.177, -2.309], [-3.079, -5.442, -2.309], [-4.618, 2.177, -2.309], [-6.157, -1.088, -2.309], [-3.079, -4.354, -0.77], [-1.539, 1.088, -0.77], [-3.079, 0.0, -0.77], [-4.618, -3.265, -0.77], [-6.157, 0.0, -0.77], [-7.696, -3.265, -0.77], [0.0, 0.0, -0.77], [-1.539, -3.265, -0.77], [-6.157, -4.354, -0.77], [-4.618, 1.088, -0.77], [-1.539, -2.177, 0.77], [-3.079, -5.442, 0.77], [-4.618, -6.531, 0.77], [-3.079, -1.088, 0.77], [-4.618, 2.177, 0.77], [-6.157, -1.088, 0.77], [-7.696, -2.177, 0.77], [-6.157, 3.265, 0.77], [-4.618, -2.177, 0.77], [-6.157, -5.442, 0.77], [0.0, 0.0, 2.309], [-1.539, -3.265, 2.309], [-3.079, -4.354, 2.309], [-1.539, 1.088, 2.309], [-6.157, -4.354, 2.309], [-4.618, 1.088, 2.309], [-6.157, 0.0, 2.309], [-7.696, -3.265, 2.309], [-3.079, 0.0, 2.309], [-4.618, -3.265, 2.309], [-7.696, -2.177, 3.848], [-6.157, 3.265, 3.848], [-1.539, -2.177, 3.848], [-3.079, -5.442, 3.848], [-4.618, -2.177, 3.848], [-6.157, -5.442, 3.848], [-4.618, 2.177, 3.848], [-6.157, -1.088, 3.848], [-4.618, -6.531, 3.848], [-3.079, -1.088, 3.848], [-6.158, 0.011, 5.375], [-7.694, -3.283, 5.365], [-0.0, -0.01, 5.391], [-1.542, -3.258, 5.39], [-3.073, 0.007, 5.382], [-4.622, -3.269, 5.418], [-6.164, -4.368, 5.396], [-4.621, 1.088, 5.403], [-3.078, -4.342, 5.373], [-1.535, 1.091, 5.414], [-7.669, -2.189, 6.873], [-3.08, -5.483, 6.863], [-6.163, -1.087, 6.891], [-4.606, -2.13, 6.934], [-6.178, -5.477, 6.924], [-3.052, -1.07, 6.923], [-1.539, -2.179, 6.953], [-6.158, 3.256, 6.944], [-4.629, -6.542, 6.985], [-4.644, 2.129, 6.99], [-7.686, -3.209, 8.374], [-1.538, -3.28, 8.437], [-3.055, 0.064, 8.443], [-9.181, -4.278, 8.454], [-2.912, -4.578, 8.454], [-6.196, -0.042, 8.472], [-6.417, -4.554, 8.546], [-4.655, 1.036, 8.562], [-4.6, -7.525, 8.583], [-4.634, -3.012, 9.205], [-5.024, 2.483, 10.352], [-7.338, -2.377, 10.382], [-4.723, -5.484, 10.401], [-2.013, -3.342, 10.589], [-4.536, -0.654, 10.607], [-1.437, 0.19, 10.677], [-4.62, -3.153, 11.905], [-3.131, 1.659, 12.162], [-7.193, -4.414, 12.206], [-2.859, -5.589, 12.294], [-6.19, 0.329, 12.387], [-1.161, -1.624, 12.494], [-6.61, -2.07, 13.639], [-3.575, -0.674, 13.658], [-3.495, -7.878, 13.638], [-5.17, -5.07, 13.82], [-5.143, 2.255, 13.847], [-2.261, -3.58, 13.877], [-5.939, 0.038, 15.791], [-4.42, -2.795, 15.87], [-2.83, -5.801, 15.81], [-7.447, -4.238, 15.82], [-2.831, 1.465, 15.8], [-1.31, -1.316, 15.79], [-2.07, -3.56, 17.286], [-6.703, -2.062, 17.546], [-5.118, -5.04, 17.36], [-3.657, -7.869, 17.562], [-5.178, 2.236, 17.309], [-3.642, -0.662, 17.529], [-5.939, 0.114, 19.091], [-4.369, -2.887, 19.075], [-2.829, -5.638, 19.08], [-7.485, -4.3, 19.031], [-2.913, 1.571, 18.997], [-1.296, -1.454, 19.03]]}, "structure_relaxed_in_r2scan": {"lattice_angstrom": [[-6.157, 4.354, 0.0], [-3.079, -8.707, 0.0], [-3.277, -2.665, 38.061]], "species": ["Zr", "Zr", "Zr", "Zr", "Zr", "Zr", "Cu", "Cu", "Cu", "Cu", "Cu", "Cu", "Zr", "Zr", "Zr", "Zr", "Zr", "Zr", "Si", "C", "C", "C", "Si", "C", "Si", "Si", "Si", "C", "Si", "Si", "Si", "C", "Si", "C", "Si", "C", "C", "Si", "C", "C", "C", "Si", "Si", "C", "Si", "C", "Si", "Si", "C", "C", "Si", "Si", "C", "C", "C", "Si", "C", "Si", "Si", "Si", "C", "Si", "C", "Si", "C", "Si", "C", "Si", "C", "Si", "C", "Si", "C", "Si", "C", "Si", "C", "Si", "C", "Si", "C", "Si", "C", "Si", "C", "Si", "C", "Si", "C", "Si", "C", "Si", "C", "Si", "C", "Si", "C", "Si", "C", "Si", "C", "Si", "C", "Si", "C", "Si", "C", "Si", "C", "Si", "C", "Si", "C", "Si", "C", "Si", "C", "Si", "C", "Si", "C", "Si", "C", "Si", "C", "Si", "C", "Si", "C", "Si", "C", "Si", "C", "Si", "C", "Si", "C", "Si", "C", "Si", "C", "C", "Si", "C", "C", "Si", "C", "Si", "Si", "C", "C", "Si", "Si", "Si", "Si", "Si", "C", "C", "Si", "Zr", "Zr", "Zr", "Zr", "Zr", "Zr", "Cu", "Cu", "Cu", "Cu", "Cu", "Cu", "Zr", "Zr", "Zr", "Zr", "Zr", "Zr", "Zr", "Zr", "Zr", "Zr", "Zr", "Zr", "Cu", "Cu", "Cu", "Cu", "Cu", "Cu", "Zr", "Zr", "Zr", "Zr", "Zr", "Zr"], "cartesian_positions_angstrom": [[-6.688, -0.814, -17.166], [-1.888, -2.257, -16.826], [-3.472, -6.674, -17.039], [-4.937, -3.624, -16.834], [-3.454, 0.616, -17.037], [-7.9, -5.056, -16.656], [-5.623, 1.138, -15.681], [-5.531, -6.052, -15.469], [-7.266, -2.65, -15.46], [-1.406, 0.043, -15.385], [-4.596, -1.242, -15.565], [-2.69, -4.674, -15.365], [-3.046, -7.145, -13.593], [-2.992, -2.084, -13.752], [-3.27, 0.982, -13.5], [-6.055, 2.823, -13.727], [-5.851, -4.168, -13.511], [-6.466, -0.58, -13.615], [-3.087, -4.542, -13.082], [-6.134, -5.432, -11.598], [-3.109, -0.987, -11.679], [-6.171, -1.002, -11.48], [-7.595, -2.19, -11.472], [-3.067, -5.584, -11.506], [-4.669, -2.093, -11.574], [-4.674, -6.566, -11.487], [-1.531, -2.049, -11.528], [-6.138, 3.404, -11.586], [-4.63, 2.271, -11.483], [-6.14, -4.373, -10.024], [-3.099, 0.011, -10.064], [-4.613, -3.267, -10.052], [-6.167, 0.061, -9.999], [-1.556, -3.227, -10.036], [-3.076, -4.359, -10.035], [-4.632, -7.636, -9.962], [-7.664, -3.288, -9.965], [-3.075, -8.681, -10.009], [-4.629, 1.125, -9.988], [-3.095, -1.075, -8.499], [-6.148, -5.438, -8.465], [-4.624, -2.168, -8.489], [-1.553, -2.154, -8.477], [-6.158, -1.064, -8.469], [-4.619, -6.53, -8.45], [-3.076, -5.435, -8.48], [-7.684, -2.164, -8.456], [-4.618, 2.195, -8.45], [-6.16, 3.277, -8.472], [-4.62, -3.256, -6.94], [-3.084, 0.006, -6.941], [-6.156, -4.345, -6.93], [-1.542, -3.254, -6.938], [-4.618, -7.617, -6.917], [-7.696, -3.258, -6.922], [-6.157, 0.011, -6.926], [-4.618, 1.098, -6.92], [-3.08, -4.345, -6.935], [-3.08, -8.701, -6.926], [-4.619, -2.173, -5.393], [-6.156, -5.437, -5.389], [-4.617, 2.181, -5.384], [-6.158, -1.084, -5.388], [-1.541, -2.174, -5.391], [-3.08, -5.437, -5.392], [-4.619, -6.528, -5.384], [-3.08, -1.085, -5.396], [-7.697, -2.172, -5.385], [-6.157, 3.267, -5.388], [-3.079, 0.0, -3.848], [-4.618, -3.265, -3.848], [-6.157, -4.354, -3.848], [-4.618, 1.088, -3.848], [0.0, 0.0, -3.848], [-1.539, -3.265, -3.848], [-3.079, -4.354, -3.848], [-1.539, 1.088, -3.848], [-6.157, 0.0, -3.848], [-7.696, -3.265, -3.848], [-4.618, -6.531, -2.309], [-3.079, -1.088, -2.309], [-4.618, -2.177, -2.309], [-6.157, -5.442, -2.309], [-7.696, -2.177, -2.309], [-6.157, 3.265, -2.309], [-1.539, -2.177, -2.309], [-3.079, -5.442, -2.309], [-4.618, 2.177, -2.309], [-6.157, -1.088, -2.309], [-3.079, -4.354, -0.77], [-1.539, 1.088, -0.77], [-3.079, 0.0, -0.77], [-4.618, -3.265, -0.77], [-6.157, 0.0, -0.77], [-7.696, -3.265, -0.77], [0.0, 0.0, -0.77], [-1.539, -3.265, -0.77], [-6.157, -4.354, -0.77], [-4.618, 1.088, -0.77], [-1.539, -2.177, 0.77], [-3.079, -5.442, 0.77], [-4.618, -6.531, 0.77], [-3.079, -1.088, 0.77], [-4.618, 2.177, 0.77], [-6.157, -1.088, 0.77], [-7.696, -2.177, 0.77], [-6.157, 3.265, 0.77], [-4.618, -2.177, 0.77], [-6.157, -5.442, 0.77], [0.0, 0.0, 2.309], [-1.539, -3.265, 2.309], [-3.079, -4.354, 2.309], [-1.539, 1.088, 2.309], [-6.157, -4.354, 2.309], [-4.618, 1.088, 2.309], [-6.157, 0.0, 2.309], [-7.696, -3.265, 2.309], [-3.079, 0.0, 2.309], [-4.618, -3.265, 2.309], [-7.696, -2.177, 3.848], [-6.157, 3.265, 3.848], [-1.539, -2.177, 3.848], [-3.079, -5.442, 3.848], [-4.618, -2.177, 3.848], [-6.157, -5.442, 3.848], [-4.618, 2.177, 3.848], [-6.157, -1.088, 3.848], [-4.618, -6.531, 3.848], [-3.079, -1.088, 3.848], [-6.159, 0.008, 5.378], [-7.696, -3.284, 5.364], [-0.001, -0.011, 5.391], [-1.54, -3.256, 5.386], [-3.077, 0.007, 5.382], [-4.618, -3.27, 5.417], [-6.162, -4.369, 5.397], [-4.621, 1.086, 5.405], [-3.075, -4.344, 5.376], [-1.538, 1.087, 5.407], [-7.674, -2.192, 6.876], [-3.079, -5.477, 6.869], [-6.165, -1.096, 6.891], [-4.607, -2.136, 6.942], [-6.174, -5.475, 6.925], [-3.06, -1.066, 6.922], [-1.546, -2.171, 6.941], [-6.159, 3.253, 6.939], [-4.625, -6.545, 6.977], [-4.643, 2.124, 6.999], [-7.707, -3.203, 8.396], [-1.545, -3.285, 8.413], [-3.053, 0.06, 8.431], [-9.186, -4.305, 8.464], [-2.925, -4.583, 8.47], [-6.224, -0.052, 8.463], [-6.446, -4.56, 8.555], [-4.663, 1.013, 8.587], [-4.605, -7.526, 8.592], [-4.664, -3.008, 9.257], [-5.033, 2.504, 10.399], [-7.31, -2.301, 10.391], [-4.741, -5.557, 10.348], [-2.039, -3.198, 10.544], [-4.557, -0.557, 10.564], [-1.463, 0.138, 10.658], [-4.671, -3.129, 11.799], [-2.984, 1.725, 12.256], [-7.103, -4.391, 12.165], [-2.853, -5.458, 12.249], [-6.224, 0.392, 12.361], [-1.088, -1.59, 12.535], [-6.538, -2.009, 13.61], [-3.553, -0.638, 13.594], [-3.395, -7.785, 13.522], [-5.148, -4.96, 13.842], [-5.067, 2.294, 13.837], [-2.289, -3.524, 13.853], [-5.952, 0.082, 15.728], [-4.361, -2.68, 15.888], [-2.848, -5.773, 15.772], [-7.417, -4.161, 15.798], [-2.81, 1.474, 15.747], [-1.24, -1.221, 15.728], [-2.018, -3.523, 17.225], [-6.757, -1.96, 17.582], [-5.108, -5.013, 17.291], [-3.693, -7.74, 17.634], [-5.136, 2.245, 17.246], [-3.689, -0.526, 17.58], [-5.945, 0.222, 19.101], [-4.449, -2.831, 19.079], [-2.832, -5.495, 19.118], [-7.564, -4.24, 19.043], [-2.927, 1.706, 19.034], [-1.392, -1.412, 19.02]]}}, {"contact_face": "(103)", "contact_strains_percent": [0.7, -6.7], "area_angstrom2": 67.0, "formula": "C60Cu18Si60Zr36", "electron_barrier_eV": 0.46, "hole_barrier_eV": 1.77, "interface_energy_J_per_m2": 1.3, "k_mesh": [4, 4, 1], "largest_force_eV_per_angstrom": 0.048, "relaxation_settled": true, "thickest_mixed_layer_angstrom": 0.0, "contact_atoms": 54, "contact_atoms_over_3.6_angstrom_from_the_semiconductors": 36, "structure_from_the_learned_potential": {"lattice_angstrom": [[-6.157, 4.354, 0.0], [-3.079, -8.707, 0.0], [-1.22, 1.914, 33.558]], "species": ["Zr", "Zr", "Zr", "Zr", "Cu", "Cu", "Cu", "Zr", "Zr", "Zr", "Zr", "Zr", "Zr", "Cu", "Zr", "Zr", "Cu", "Cu", "C", "C", "C", "C", "Si", "Si", "C", "Si", "Si", "Si", "Si", "C", "Si", "C", "Si", "Si", "Si", "C", "C", "C", "Si", "C", "Si", "C", "Si", "C", "Si", "C", "Si", "C", "Si", "C", "Si", "C", "Si", "C", "Si", "C", "Si", "C", "Si", "C", "Si", "C", "Si", "C", "Si", "C", "Si", "C", "Si", "C", "Si", "C", "Si", "C", "Si", "C", "Si", "C", "Si", "C", "Si", "C", "Si", "C", "Si", "C", "Si", "C", "Si", "C", "Si", "C", "Si", "C", "Si", "C", "Si", "C", "Si", "C", "Si", "C", "Si", "C", "Si", "C", "Si", "C", "Si", "C", "Si", "C", "Si", "C", "Si", "C", "Si", "C", "C", "C", "C", "Si", "Si", "Si", "Si", "C", "Si", "C", "Si", "Si", "Si", "C", "Si", "Si", "C", "C", "C", "C", "Cu", "Cu", "Zr", "Zr", "Cu", "Zr", "Zr", "Zr", "Zr", "Zr", "Zr", "Cu", "Cu", "Cu", "Zr", "Zr", "Zr", "Zr", "Zr", "Zr", "Zr", "Cu", "Cu", "Cu", "Zr", "Zr", "Zr", "Zr", "Zr", "Zr", "Cu", "Cu", "Cu", "Zr", "Zr", "Zr"], "cartesian_positions_angstrom": [[-3.501, -3.342, -13.169], [-2.34, -0.337, -13.212], [-4.534, -6.094, -13.158], [-4.392, 2.121, -13.172], [-9.017, -4.109, -13.164], [-7.132, 1.506, -12.933], [-7.982, -1.359, -12.919], [-5.334, -0.707, -12.777], [-6.502, -3.701, -12.679], [-6.217, 2.729, -10.73], [-2.982, -7.174, -10.657], [-3.202, -1.763, -10.643], [-3.021, 1.485, -10.605], [-6.091, -2.194, -10.43], [-1.575, -4.364, -10.411], [-4.58, -4.51, -10.276], [-7.179, -4.371, -9.84], [-5.167, 0.185, -9.781], [-3.048, -5.469, -8.584], [-6.115, 3.348, -8.518], [-3.159, -0.99, -8.496], [-6.107, -5.523, -8.49], [-1.566, -2.052, -8.463], [-4.566, -6.604, -8.425], [-6.214, -1.035, -8.427], [-7.655, -2.198, -8.415], [-4.635, 2.174, -8.402], [-4.678, -2.128, -8.395], [-3.063, -4.369, -7.004], [-1.559, -3.234, -6.962], [-6.144, -4.404, -6.952], [-4.618, -3.306, -6.941], [-9.219, -4.358, -6.946], [-3.102, 0.018, -6.939], [-6.18, 0.032, -6.92], [-7.67, -3.298, -6.902], [-1.527, 1.061, -6.888], [-4.64, 1.093, -6.877], [-4.62, -2.182, -5.388], [-6.151, -5.45, -5.389], [-4.622, 2.186, -5.362], [-6.161, -1.086, -5.394], [-1.551, -2.167, -5.388], [-3.069, -5.436, -5.423], [-4.608, -6.529, -5.374], [-3.088, -1.085, -5.401], [-7.688, -2.178, -5.38], [-6.16, 3.265, -5.397], [-3.079, 0.0, -3.848], [-4.618, -3.265, -3.848], [-6.157, -4.354, -3.848], [-4.618, 1.088, -3.848], [0.0, 0.0, -3.848], [-1.539, -3.265, -3.848], [-3.079, -4.354, -3.848], [-1.539, 1.088, -3.848], [-6.157, 0.0, -3.848], [-7.696, -3.265, -3.848], [-4.618, -6.531, -2.309], [-3.079, -1.088, -2.309], [-4.618, -2.177, -2.309], [-6.157, -5.442, -2.309], [-7.696, -2.177, -2.309], [-6.157, 3.265, -2.309], [-1.539, -2.177, -2.309], [-3.079, -5.442, -2.309], [-4.618, 2.177, -2.309], [-6.157, -1.088, -2.309], [-3.079, -4.354, -0.77], [-1.539, 1.088, -0.77], [-3.079, 0.0, -0.77], [-4.618, -3.265, -0.77], [-6.157, 0.0, -0.77], [-7.696, -3.265, -0.77], [0.0, 0.0, -0.77], [-1.539, -3.265, -0.77], [-6.157, -4.354, -0.77], [-4.618, 1.088, -0.77], [-1.539, -2.177, 0.77], [-3.079, -5.442, 0.77], [-4.618, -6.531, 0.77], [-3.079, -1.088, 0.77], [-4.618, 2.177, 0.77], [-6.157, -1.088, 0.77], [-7.696, -2.177, 0.77], [-6.157, 3.265, 0.77], [-4.618, -2.177, 0.77], [-6.157, -5.442, 0.77], [0.0, 0.0, 2.309], [-1.539, -3.265, 2.309], [-3.079, -4.354, 2.309], [-1.539, 1.088, 2.309], [-6.157, -4.354, 2.309], [-4.618, 1.088, 2.309], [-6.157, 0.0, 2.309], [-7.696, -3.265, 2.309], [-3.079, 0.0, 2.309], [-4.618, -3.265, 2.309], [-7.696, -2.177, 3.848], [-6.157, 3.265, 3.848], [-1.539, -2.177, 3.848], [-3.079, -5.442, 3.848], [-4.618, -2.177, 3.848], [-6.157, -5.442, 3.848], [-4.618, 2.177, 3.848], [-6.157, -1.088, 3.848], [-4.618, -6.531, 3.848], [-3.079, -1.088, 3.848], [-6.168, 0.005, 5.399], [-7.686, -3.26, 5.419], [0.008, -0.001, 5.372], [-1.549, -3.266, 5.408], [-3.082, 0.008, 5.362], [-4.621, -3.26, 5.392], [-6.147, -4.351, 5.37], [-4.622, 1.086, 5.398], [-3.08, -4.36, 5.391], [-1.532, 1.078, 5.383], [-3.101, -1.083, 6.879], [-6.127, -5.477, 6.875], [-6.152, 3.236, 6.884], [-4.635, -2.152, 6.925], [-4.602, 2.18, 6.941], [-4.6, -6.578, 6.938], [-1.567, -2.163, 6.95], [-3.07, -5.485, 6.94], [-7.682, -2.2, 7.002], [-6.175, -1.058, 6.993], [-6.094, -4.402, 8.388], [-3.094, 0.005, 8.399], [-6.136, 4.306, 8.402], [-4.653, -3.244, 8.421], [-3.12, -4.351, 8.433], [-6.17, 0.172, 8.479], [-1.491, 1.018, 8.474], [-4.564, 1.202, 8.521], [-1.632, -3.163, 8.528], [-7.668, -3.317, 8.574], [-3.546, -2.032, 9.749], [-5.575, -6.571, 9.831], [-6.164, -2.189, 10.213], [-2.987, -6.721, 10.421], [-4.516, -4.43, 10.472], [-7.64, -5.1, 10.515], [-1.485, -0.655, 10.65], [-4.617, 0.469, 10.744], [-1.62, -3.885, 10.726], [-5.381, -5.971, 12.652], [-4.193, -2.942, 12.757], [-3.594, -8.236, 12.887], [-2.756, -5.355, 12.969], [-1.657, -2.501, 13.15], [-7.198, -3.4, 13.069], [-3.213, -0.079, 13.257], [-5.265, 2.364, 13.258], [-6.192, -0.63, 13.23], [-1.282, -0.992, 15.506], [-2.303, -3.917, 15.452], [-3.393, -6.794, 15.345], [-7.901, -4.692, 15.591], [-5.81, 0.784, 15.613], [-6.899, -1.971, 15.654], [-3.261, 1.553, 15.693], [-4.239, -1.495, 15.656], [-5.267, -4.335, 15.46], [-5.552, 2.404, 17.902], [-6.644, -0.458, 18.061], [-7.667, -3.276, 17.962], [-6.068, -5.548, 17.964], [-4.006, -0.034, 17.996], [-5.014, -2.873, 17.897], [-1.385, 0.581, 18.092], [-2.352, -2.348, 18.196], [-3.439, -5.201, 18.091]]}, "structure_relaxed_in_r2scan": {"lattice_angstrom": [[-6.157, 4.354, 0.0], [-3.079, -8.707, 0.0], [-1.424, 2.014, 33.533]], "species": ["Zr", "Zr", "Zr", "Zr", "Cu", "Cu", "Cu", "Zr", "Zr", "Zr", "Zr", "Zr", "Zr", "Cu", "Zr", "Zr", "Cu", "Cu", "C", "C", "C", "C", "Si", "Si", "C", "Si", "Si", "Si", "Si", "C", "Si", "C", "Si", "Si", "Si", "C", "C", "C", "Si", "C", "Si", "C", "Si", "C", "Si", "C", "Si", "C", "Si", "C", "Si", "C", "Si", "C", "Si", "C", "Si", "C", "Si", "C", "Si", "C", "Si", "C", "Si", "C", "Si", "C", "Si", "C", "Si", "C", "Si", "C", "Si", "C", "Si", "C", "Si", "C", "Si", "C", "Si", "C", "Si", "C", "Si", "C", "Si", "C", "Si", "C", "Si", "C", "Si", "C", "Si", "C", "Si", "C", "Si", "C", "Si", "C", "Si", "C", "Si", "C", "Si", "C", "Si", "C", "Si", "C", "Si", "C", "Si", "C", "C", "C", "C", "Si", "Si", "Si", "Si", "C", "Si", "C", "Si", "Si", "Si", "C", "Si", "Si", "C", "C", "C", "C", "Cu", "Cu", "Zr", "Zr", "Cu", "Zr", "Zr", "Zr", "Zr", "Zr", "Zr", "Cu", "Cu", "Cu", "Zr", "Zr", "Zr", "Zr", "Zr", "Zr", "Zr", "Cu", "Cu", "Cu", "Zr", "Zr", "Zr", "Zr", "Zr", "Zr", "Cu", "Cu", "Cu", "Zr", "Zr", "Zr"], "cartesian_positions_angstrom": [[-3.503, -3.384, -13.15], [-2.311, -0.353, -13.157], [-4.526, -6.121, -13.094], [-4.429, 2.063, -13.049], [-8.991, -4.126, -13.207], [-7.159, 1.448, -12.891], [-7.953, -1.419, -12.943], [-5.318, -0.766, -12.769], [-6.49, -3.732, -12.665], [-6.263, 2.745, -10.722], [-2.992, -7.188, -10.614], [-3.254, -1.757, -10.636], [-2.996, 1.427, -10.5], [-6.182, -2.179, -10.398], [-1.647, -4.36, -10.474], [-4.61, -4.48, -10.264], [-7.195, -4.406, -9.854], [-5.284, 0.233, -9.9], [-3.049, -5.46, -8.61], [-6.117, 3.351, -8.515], [-3.141, -0.965, -8.496], [-6.124, -5.553, -8.499], [-1.582, -2.058, -8.48], [-4.56, -6.605, -8.405], [-6.203, -1.031, -8.441], [-7.648, -2.192, -8.415], [-4.668, 2.151, -8.411], [-4.659, -2.117, -8.412], [-3.062, -4.363, -7.009], [-1.555, -3.233, -6.963], [-6.147, -4.41, -6.956], [-4.621, -3.304, -6.947], [-9.224, -4.361, -6.938], [-3.097, 0.02, -6.938], [-6.18, 0.03, -6.925], [-7.673, -3.298, -6.902], [-1.521, 1.066, -6.872], [-4.642, 1.091, -6.873], [-4.62, -2.185, -5.395], [-6.154, -5.451, -5.385], [-4.625, 2.184, -5.366], [-6.16, -1.087, -5.393], [-1.551, -2.17, -5.394], [-3.066, -5.435, -5.421], [-4.607, -6.525, -5.373], [-3.088, -1.086, -5.397], [-7.687, -2.179, -5.383], [-6.162, 3.265, -5.389], [-3.079, 0.0, -3.848], [-4.618, -3.265, -3.848], [-6.157, -4.354, -3.848], [-4.618, 1.088, -3.848], [0.0, 0.0, -3.848], [-1.539, -3.265, -3.848], [-3.079, -4.354, -3.848], [-1.539, 1.088, -3.848], [-6.157, 0.0, -3.848], [-7.696, -3.265, -3.848], [-4.618, -6.531, -2.309], [-3.079, -1.088, -2.309], [-4.618, -2.177, -2.309], [-6.157, -5.442, -2.309], [-7.696, -2.177, -2.309], [-6.157, 3.265, -2.309], [-1.539, -2.177, -2.309], [-3.079, -5.442, -2.309], [-4.618, 2.177, -2.309], [-6.157, -1.088, -2.309], [-3.079, -4.354, -0.77], [-1.539, 1.088, -0.77], [-3.079, 0.0, -0.77], [-4.618, -3.265, -0.77], [-6.157, 0.0, -0.77], [-7.696, -3.265, -0.77], [0.0, 0.0, -0.77], [-1.539, -3.265, -0.77], [-6.157, -4.354, -0.77], [-4.618, 1.088, -0.77], [-1.539, -2.177, 0.77], [-3.079, -5.442, 0.77], [-4.618, -6.531, 0.77], [-3.079, -1.088, 0.77], [-4.618, 2.177, 0.77], [-6.157, -1.088, 0.77], [-7.696, -2.177, 0.77], [-6.157, 3.265, 0.77], [-4.618, -2.177, 0.77], [-6.157, -5.442, 0.77], [0.0, 0.0, 2.309], [-1.539, -3.265, 2.309], [-3.079, -4.354, 2.309], [-1.539, 1.088, 2.309], [-6.157, -4.354, 2.309], [-4.618, 1.088, 2.309], [-6.157, 0.0, 2.309], [-7.696, -3.265, 2.309], [-3.079, 0.0, 2.309], [-4.618, -3.265, 2.309], [-7.696, -2.177, 3.848], [-6.157, 3.265, 3.848], [-1.539, -2.177, 3.848], [-3.079, -5.442, 3.848], [-4.618, -2.177, 3.848], [-6.157, -5.442, 3.848], [-4.618, 2.177, 3.848], [-6.157, -1.088, 3.848], [-4.618, -6.531, 3.848], [-3.079, -1.088, 3.848], [-6.171, 0.006, 5.398], [-7.688, -3.262, 5.418], [0.004, 0.004, 5.373], [-1.55, -3.262, 5.406], [-3.087, 0.01, 5.365], [-4.62, -3.26, 5.388], [-6.146, -4.35, 5.374], [-4.626, 1.089, 5.391], [-3.081, -4.362, 5.398], [-1.538, 1.083, 5.385], [-3.106, -1.082, 6.875], [-6.134, -5.47, 6.885], [-6.151, 3.245, 6.879], [-4.639, -2.151, 6.921], [-4.609, 2.18, 6.936], [-4.607, -6.578, 6.95], [-1.567, -2.16, 6.953], [-3.078, -5.479, 6.948], [-7.688, -2.194, 7.005], [-6.178, -1.059, 6.973], [-6.087, -4.381, 8.396], [-3.134, -0.004, 8.4], [-6.137, 4.309, 8.397], [-4.646, -3.229, 8.425], [-3.115, -4.349, 8.461], [-6.19, 0.152, 8.477], [-1.515, 0.994, 8.493], [-4.584, 1.204, 8.514], [-1.621, -3.135, 8.543], [-7.676, -3.304, 8.601], [-3.638, -2.038, 9.824], [-5.578, -6.619, 9.877], [-6.202, -2.163, 10.299], [-2.997, -6.726, 10.443], [-4.598, -4.44, 10.432], [-7.647, -5.104, 10.495], [-1.489, -0.738, 10.527], [-4.664, 0.463, 10.733], [-1.646, -3.921, 10.713], [-5.416, -5.947, 12.676], [-4.191, -2.902, 12.726], [-3.587, -8.328, 12.803], [-2.824, -5.302, 12.979], [-1.643, -2.486, 13.133], [-7.237, -3.373, 13.06], [-3.141, -0.075, 13.199], [-5.266, 2.357, 13.264], [-6.194, -0.642, 13.214], [-1.328, -1.002, 15.522], [-2.316, -3.901, 15.434], [-3.47, -6.828, 15.26], [-7.938, -4.661, 15.648], [-5.84, 0.754, 15.665], [-6.979, -1.971, 15.717], [-3.314, 1.57, 15.684], [-4.296, -1.49, 15.621], [-5.317, -4.312, 15.375], [-5.67, 2.44, 17.937], [-6.784, -0.421, 18.091], [-7.811, -3.245, 18.022], [-6.198, -5.467, 17.958], [-4.141, -0.008, 17.981], [-5.165, -2.848, 17.841], [-1.528, 0.625, 18.08], [-2.476, -2.3, 18.218], [-3.59, -5.176, 18.004]]}}], "notes_on_the_results": {"notes": ["the search could add or remove atoms at the chemical potentials given, as if from a reservoir, and the interface energy includes what that gained; had the two crystals been their only source, with pure elements left over, the same cells would give 1.42 J/m², or less if those elements reacted in turn"]}, "run_times": ["structure search with the learned potential PET-MAD, 2 runs (174 to 195 atoms): 884 to 1,135 s each on 16 vCPUs (AMD EPYC).", "r²SCAN relaxation in our DFT code, 2 runs (174 to 195 atoms): 240 to 364 s each on 16 vCPUs (AMD EPYC).", "r²SCAN single point in our DFT code (195 atoms): 1,131 s on 16 vCPUs (AMD EPYC).", "r²SCAN single point in our DFT code (174 atoms): 235 s on 16 vCPUs (AMD EPYC)."]}